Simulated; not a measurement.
{"material": "amorphous Ga₂Zr₂O₇ on 4H-SiC", "family": "amorphous insulators on GaN and silicon carbide", "design": {"channel": "4H-SiC", "host": "Zr", "guest": "Ga", "share": 0.5, "nitrogen": 0}, "what": "one periodic stack of amorphous Ga₂Zr₂O₇ and 4H-SiC(0001), with two interfaces", "formula": "Ga18Zr18C120H24O75Si120", "method": "Quenched from the melt with the learned potential PET-MAD, and partly relaxed in r²SCAN with the channel's inner planes held. The barriers use this stack's line-up, HSE06 edges for the channel, and dielectric-dependent PBE0 edges for the vibrating glass. The channel is two mirrored halves, whose backs are capped with hydrogen and face each other across a gap.", "check_against_measurements": {"summary": "Barriers for holes were compared with 18 photoemission values from three groups, mostly of simple oxides on GaN. A change of insulator within one group's values was 0.63 eV off, against 1.03 eV for predicting no change, but among the metal oxides alone it was hardly better than predicting no change. Barriers for electrons failed the same check (1.6 eV off, no better than no change), and oxynitrides, the interface's own dipole and the other properties are unchecked.", "properties": {"barrier for holes": {"bar": "missed, with an error in a change of 0.63 eV, where 0.5 was allowed and predicting no change gives 1.03", "least_change_taken_as_resolved": "0.65 eV"}}, "failed": {"barrier for electrons": "an error in a change of 1.63 eV, against a bar of 0.50 and 1.60 for predicting no change"}}, "known_limit": "Against 12 measured cases on GaN and SiC, ten of this method's conduction edges were within about 0.8 eV, as often high as low. MgO's was about 3 eV too low, and that of an oxide of Al and Ti 1.5 eV too high. So a change in the barrier for electrons between insulators was no better than predicting none.", "caveats": ["By our own rule, a cell is partly crystallised if its cations' strongest Bragg peak is over half a perfect crystal's. Glassy ones have 0.15 to 0.4 of it, and some lie between.", "The hybrid's gaps of these glasses can miss those of real films by about 2 eV either way. Silica's is 9.9 eV against a measured 8.9 (Afanas'ev and Stesmans, 2000), and MgO's barriers on GaN are 2.3 eV for holes and 0.1 for electrons, against a measured 1.2 and 2.8 (Supardan and colleagues, 2019)."], "quench_ps": 13.8, "partly_crystallised": false, "strongest_bragg_peak_of_the_cations": 0.318, "barriers_ev": {"electrons": 0.282, "holes": 2.228}, "r2scan_gap_at_one_k_point_ev": 2.705, "largest_force_left_ev_angstrom": 0.11, "structure_from_learned_potential": {"lattice_angstrom": [[9.228, 5.328, 0.0], [-9.228, 5.328, 0.0], [0.0, 0.0, 44.639]], "sites_fractional": [["Si", 0.0017, 0.5007, 0.6151], ["Si", 0.1636, 0.831, 0.6143], ["Si", 0.0017, 0.0022, 0.613], ["Si", 0.169, 0.3335, 0.6118], ["Si", 0.3335, 0.6651, 0.6139], ["Si", 0.3341, 0.1648, 0.6167], ["Si", 0.5034, 0.5013, 0.6132], ["Si", 0.6658, 0.8322, 0.615], ["Si", 0.503, 0.0014, 0.6154], ["Si", 0.6668, 0.3316, 0.615], ["Si", 0.8323, 0.6643, 0.6131], ["Si", 0.8343, 0.1672, 0.6141], ["C", 0.1671, 0.6664, 0.5998], ["C", 0.3337, 0.9988, 0.6015], ["C", 0.1698, 0.1663, 0.5996], ["C", 0.3361, 0.5007, 0.5993], ["C", 0.5001, 0.8336, 0.6007], ["C", 0.5001, 0.3314, 0.6009], ["C", 0.6677, 0.6675, 0.5995], ["C", 0.833, 0.0001, 0.6003], ["C", 0.668, 0.167, 0.6002], ["C", 0.8333, 0.4977, 0.6003], ["C", 0.9991, 0.8333, 0.5999], ["C", 0.0003, 0.3334, 0.6], ["Si", 0.1667, 0.6667, 0.5577], ["Si", 0.3335, 0.9999, 0.5584], ["Si", 0.1677, 0.1664, 0.5575], ["Si", 0.334, 0.5004, 0.5573], ["Si", 0.4999, 0.8336, 0.5581], ["Si", 0.4997, 0.3325, 0.5581], ["Si", 0.6667, 0.667, 0.5575], ["Si", 0.8329, 1.0, 0.5578], ["Si", 0.6669, 0.1668, 0.5578], ["Si", 0.8332, 0.4992, 0.5579], ["Si", 0.9998, 0.8333, 0.5575], ["Si", 0.9996, 0.3334, 0.5576], ["C", 0.1667, 0.5, 0.5435], ["C", 0.3333, 0.8333, 0.5435], ["C", 0.1667, 1.0, 0.5435], ["C", 0.3333, 0.3333, 0.5435], ["C", 0.5, 0.6667, 0.5435], ["C", 0.5, 0.1667, 0.5435], ["C", 0.6667, 0.5, 0.5435], ["C", 0.8333, 0.8333, 0.5435], ["C", 0.6667, 1.0, 0.5435], ["C", 0.8333, 0.3333, 0.5435], ["C", 0.0, 0.6667, 0.5435], ["C", 0.0, 0.1667, 0.5435], ["Si", 0.1667, 0.5, 0.5011], ["Si", 0.3333, 0.8333, 0.5011], ["Si", 0.1667, 1.0, 0.5011], ["Si", 0.3333, 0.3333, 0.5011], ["Si", 0.5, 0.6667, 0.5011], ["Si", 0.5, 0.1667, 0.5011], ["Si", 0.6667, 0.5, 0.5011], ["Si", 0.8333, 0.8333, 0.5011], ["Si", 0.6667, 1.0, 0.5011], ["Si", 0.8333, 0.3333, 0.5011], ["Si", 0.0, 0.6667, 0.5011], ["Si", 0.0, 0.1667, 0.5011], ["C", 0.1667, 0.6667, 0.487], ["C", 0.3333, 0.0, 0.487], ["C", 0.1667, 0.1667, 0.487], ["C", 0.3333, 0.5, 0.487], ["C", 0.5, 0.8333, 0.487], ["C", 0.5, 0.3333, 0.487], ["C", 0.6667, 0.6667, 0.487], ["C", 0.8333, 0.0, 0.487], ["C", 0.6667, 0.1667, 0.487], ["C", 0.8333, 0.5, 0.487], ["C", 0.0, 0.8333, 0.487], ["C", 0.0, 0.3333, 0.487], ["Si", 0.1667, 0.6667, 0.4447], ["Si", 0.3333, 0.0, 0.4447], ["Si", 0.1667, 0.1667, 0.4447], ["Si", 0.3333, 0.5, 0.4447], ["Si", 0.5, 0.8333, 0.4447], ["Si", 0.5, 0.3333, 0.4447], ["Si", 0.6667, 0.6667, 0.4447], ["Si", 0.8333, 0.0, 0.4447], ["Si", 0.6667, 0.1667, 0.4447], ["Si", 0.8333, 0.5, 0.4447], ["Si", 0.0, 0.8333, 0.4447], ["Si", 0.0, 0.3333, 0.4447], ["C", 1.0, 0.5, 0.4307], ["C", 0.1667, 0.8333, 0.4307], ["C", 0.0, 0.0, 0.4307], ["C", 0.1667, 0.3333, 0.4307], ["C", 0.3333, 0.6667, 0.4307], ["C", 0.3333, 0.1667, 0.4307], ["C", 0.5, 0.5, 0.4307], ["C", 0.6667, 0.8333, 0.4307], ["C", 0.5, 1.0, 0.4307], ["C", 0.6667, 0.3333, 0.4307], ["C", 0.8333, 0.6667, 0.4307], ["C", 0.8333, 0.1667, 0.4307], ["Si", 1.0, 0.5, 0.3883], ["Si", 0.1667, 0.8333, 0.3883], ["Si", 0.0, 0.0, 0.3883], ["Si", 0.1667, 0.3333, 0.3883], ["Si", 0.3333, 0.6667, 0.3883], ["Si", 0.3333, 0.1667, 0.3883], ["Si", 0.5, 0.5, 0.3883], ["Si", 0.6667, 0.8333, 0.3883], ["Si", 0.5, 1.0, 0.3883], ["Si", 0.6667, 0.3333, 0.3883], ["Si", 0.8333, 0.6667, 0.3883], ["Si", 0.8333, 0.1667, 0.3883], ["C", 0.1667, 0.6667, 0.3742], ["C", 0.3333, 0.0, 0.3742], ["C", 0.1667, 0.1667, 0.3742], ["C", 0.3333, 0.5, 0.3742], ["C", 0.5, 0.8333, 0.3742], ["C", 0.5, 0.3333, 0.3742], ["C", 0.6667, 0.6667, 0.3742], ["C", 0.8333, 0.0, 0.3742], ["C", 0.6667, 0.1667, 0.3742], ["C", 0.8333, 0.5, 0.3742], ["C", 0.0, 0.8333, 0.3742], ["C", 0.0, 0.3333, 0.3742], ["H", 0.1667, 0.6667, 0.3502], ["H", 0.3333, 0.0, 0.3502], ["H", 0.1667, 0.1667, 0.3502], ["H", 0.3333, 0.5, 0.3502], ["H", 0.5, 0.8333, 0.3502], ["H", 0.5, 0.3333, 0.3502], ["H", 0.6667, 0.6667, 0.3502], ["H", 0.8333, 0.0, 0.3502], ["H", 0.6667, 0.1667, 0.3502], ["H", 0.8333, 0.5, 0.3502], ["H", 0.0, 0.8333, 0.3502], ["H", 0.0, 0.3333, 0.3502], ["Si", 0.0012, 0.5014, 0.0005], ["Si", 0.1617, 0.8325, 0.0022], ["Si", 0.9987, 0.0038, 0.9998], ["Si", 0.1693, 0.3416, 0.9988], ["Si", 0.3341, 0.6728, 1.0], ["Si", 0.3317, 0.1729, 0.0], ["Si", 0.5025, 0.5042, 0.0014], ["Si", 0.6665, 0.8371, 0.9992], ["Si", 0.4949, 0.0047, 0.9971], ["Si", 0.6621, 0.3337, 0.0008], ["Si", 0.8317, 0.6696, 0.0011], ["Si", 0.8321, 0.1657, 0.9984], ["C", 0.1658, 0.6674, 0.015], ["C", 0.331, 0.0031, 0.0134], ["C", 0.1643, 0.1712, 0.0133], ["C", 0.335, 0.5052, 0.0139], ["C", 0.5013, 0.8405, 0.0127], ["C", 0.4988, 0.336, 0.0151], ["C", 0.6669, 0.6715, 0.0144], ["C", 0.8322, 0.0016, 0.0137], ["C", 0.6646, 0.1666, 0.0127], ["C", 0.8327, 0.5018, 0.0137], ["C", 0.9974, 0.8367, 0.0147], ["C", 0.999, 0.3334, 0.0133], ["Si", 0.1666, 0.6664, 0.0568], ["Si", 0.3337, 0.0008, 0.0561], ["Si", 0.166, 0.1676, 0.056], ["Si", 0.3333, 0.5008, 0.0563], ["Si", 0.5006, 0.8353, 0.0557], ["Si", 0.4997, 0.3336, 0.0568], ["Si", 0.6667, 0.6678, 0.0567], ["Si", 0.833, 0.0003, 0.0562], ["Si", 0.666, 0.1658, 0.0557], ["Si", 0.8333, 0.5002, 0.0564], ["Si", 0.9994, 0.8341, 0.0568], ["Si", 0.9998, 0.3329, 0.056], ["C", 0.1667, 0.5, 0.0704], ["C", 0.3333, 0.8333, 0.0704], ["C", 0.1667, 1.0, 0.0704], ["C", 0.3333, 0.3333, 0.0704], ["C", 0.5, 0.6667, 0.0704], ["C", 0.5, 0.1667, 0.0704], ["C", 0.6667, 0.5, 0.0704], ["C", 0.8333, 0.8333, 0.0704], ["C", 0.6667, 1.0, 0.0704], ["C", 0.8333, 0.3333, 0.0704], ["C", 0.0, 0.6667, 0.0704], ["C", 0.0, 0.1667, 0.0704], ["Si", 0.1667, 0.5, 0.1128], ["Si", 0.3333, 0.8333, 0.1128], ["Si", 0.1667, 1.0, 0.1128], ["Si", 0.3333, 0.3333, 0.1128], ["Si", 0.5, 0.6667, 0.1128], ["Si", 0.5, 0.1667, 0.1128], ["Si", 0.6667, 0.5, 0.1128], ["Si", 0.8333, 0.8333, 0.1128], ["Si", 0.6667, 1.0, 0.1128], ["Si", 0.8333, 0.3333, 0.1128], ["Si", 0.0, 0.6667, 0.1128], ["Si", 0.0, 0.1667, 0.1128], ["C", 0.1667, 0.6667, 0.1269], ["C", 0.3333, 0.0, 0.1269], ["C", 0.1667, 0.1667, 0.1269], ["C", 0.3333, 0.5, 0.1269], ["C", 0.5, 0.8333, 0.1269], ["C", 0.5, 0.3333, 0.1269], ["C", 0.6667, 0.6667, 0.1269], ["C", 0.8333, 0.0, 0.1269], ["C", 0.6667, 0.1667, 0.1269], ["C", 0.8333, 0.5, 0.1269], ["C", 0.0, 0.8333, 0.1269], ["C", 0.0, 0.3333, 0.1269], ["Si", 0.1667, 0.6667, 0.1692], ["Si", 0.3333, 0.0, 0.1692], ["Si", 0.1667, 0.1667, 0.1692], ["Si", 0.3333, 0.5, 0.1692], ["Si", 0.5, 0.8333, 0.1692], ["Si", 0.5, 0.3333, 0.1692], ["Si", 0.6667, 0.6667, 0.1692], ["Si", 0.8333, 0.0, 0.1692], ["Si", 0.6667, 0.1667, 0.1692], ["Si", 0.8333, 0.5, 0.1692], ["Si", 0.0, 0.8333, 0.1692], ["Si", 0.0, 0.3333, 0.1692], ["C", 1.0, 0.5, 0.1832], ["C", 0.1667, 0.8333, 0.1832], ["C", 0.0, 0.0, 0.1832], ["C", 0.1667, 0.3333, 0.1832], ["C", 0.3333, 0.6667, 0.1832], ["C", 0.3333, 0.1667, 0.1832], ["C", 0.5, 0.5, 0.1832], ["C", 0.6667, 0.8333, 0.1832], ["C", 0.5, 1.0, 0.1832], ["C", 0.6667, 0.3333, 0.1832], ["C", 0.8333, 0.6667, 0.1832], ["C", 0.8333, 0.1667, 0.1832], ["Si", 1.0, 0.5, 0.2256], ["Si", 0.1667, 0.8333, 0.2256], ["Si", 0.0, 0.0, 0.2256], ["Si", 0.1667, 0.3333, 0.2256], ["Si", 0.3333, 0.6667, 0.2256], ["Si", 0.3333, 0.1667, 0.2256], ["Si", 0.5, 0.5, 0.2256], ["Si", 0.6667, 0.8333, 0.2256], ["Si", 0.5, 1.0, 0.2256], ["Si", 0.6667, 0.3333, 0.2256], ["Si", 0.8333, 0.6667, 0.2256], ["Si", 0.8333, 0.1667, 0.2256], ["C", 0.1667, 0.6667, 0.2397], ["C", 0.3333, 0.0, 0.2397], ["C", 0.1667, 0.1667, 0.2397], ["C", 0.3333, 0.5, 0.2397], ["C", 0.5, 0.8333, 0.2397], ["C", 0.5, 0.3333, 0.2397], ["C", 0.6667, 0.6667, 0.2397], ["C", 0.8333, 0.0, 0.2397], ["C", 0.6667, 0.1667, 0.2397], ["C", 0.8333, 0.5, 0.2397], ["C", 0.0, 0.8333, 0.2397], ["C", 0.0, 0.3333, 0.2397], ["H", 0.1667, 0.6667, 0.2637], ["H", 0.3333, 0.0, 0.2637], ["H", 0.1667, 0.1667, 0.2637], ["H", 0.3333, 0.5, 0.2637], ["H", 0.5, 0.8333, 0.2637], ["H", 0.5, 0.3333, 0.2637], ["H", 0.6667, 0.6667, 0.2637], ["H", 0.8333, 0.0, 0.2637], ["H", 0.6667, 0.1667, 0.2637], ["H", 0.8333, 0.5, 0.2637], ["H", 0.0, 0.8333, 0.2637], ["H", 0.0, 0.3333, 0.2637], ["O", 0.3922, 0.0907, 0.8462], ["Zr", 0.8309, 0.5922, 0.8686], ["O", 0.8399, 0.1724, 0.6518], ["O", 0.5264, 0.5582, 0.9105], ["Zr", 0.4974, 0.9473, 0.747], ["O", 0.1456, 0.9423, 0.7042], ["O", 0.3359, 0.1947, 0.9642], ["O", 0.4272, 0.6184, 0.7057], ["O", 0.1517, 0.5627, 0.8106], ["O", 0.6923, 0.3761, 0.8565], ["O", 0.0913, 0.8195, 0.763], ["Zr", 0.4816, 0.9118, 0.8553], ["O", 0.059, 0.5323, 0.746], ["O", 0.9879, 0.8073, 0.8622], ["Zr", 0.1856, 0.2996, 0.8616], ["Zr", 0.3114, 0.303, 0.7805], ["O", 0.6815, 0.2253, 0.9103], ["O", 0.2775, 0.1617, 0.7468], ["O", 0.5098, 0.5071, 0.6501], ["Ga", 0.3373, 0.6407, 0.7941], ["O", 0.769, 0.3608, 0.7047], ["O", 0.6756, 0.8369, 0.9614], ["O", 0.4949, 0.0904, 0.7139], ["Ga", 0.9877, 0.8347, 0.9419], ["O", 0.9473, 0.023, 0.7624], ["O", 0.3356, 0.1612, 0.6533], ["Ga", 0.8143, 0.0102, 0.732], ["Ga", 0.5061, 0.2959, 0.8458], ["O", 0.2488, 0.8069, 0.8524], ["O", 0.8309, 0.1533, 0.9616], ["Zr", 0.0146, 0.1822, 0.6796], ["O", 0.837, 0.9732, 0.8283], ["Ga", 0.9508, 0.3964, 0.718], ["Zr", 0.4933, 0.6188, 0.8675], ["O", 0.4924, 0.3752, 0.7], ["Ga", 0.1313, 0.4413, 0.9293], ["O", 0.9329, 0.6478, 0.7027], ["O", 0.9636, 0.5144, 0.8594], ["O", 0.5254, 0.0217, 0.6518], ["Ga", 0.0785, 0.7117, 0.7317], ["O", 0.1404, 0.8177, 0.9658], ["Zr", 0.3732, 0.3505, 0.9326], ["O", 0.6869, 0.9772, 0.7645], ["Zr", 0.3269, 0.1323, 0.6996], ["O", 0.5466, 0.8142, 0.883], ["O", 0.2123, 0.3416, 0.9074], ["Zr", 0.9543, 0.8322, 0.6817], ["O", 0.8438, 0.0639, 0.8966], ["O", 0.8286, 0.6587, 0.6497], ["O", 0.4056, 0.2147, 0.9077], ["Ga", 0.6662, 0.6739, 0.9391], ["O", 0.8179, 0.5564, 0.9116], ["O", 0.1892, 0.3635, 0.962], ["O", 0.3191, 0.4908, 0.7665], ["Zr", 0.8158, 0.2604, 0.8722], ["Ga", 0.0435, 0.3643, 0.8087], ["Ga", 0.1042, 0.9919, 0.762], ["O", 0.7068, 0.6874, 0.8578], ["O", 0.3985, 0.9542, 0.8996], ["Ga", 0.8316, 0.0084, 0.9368], ["O", 0.471, 0.0029, 0.9594], ["O", 0.1442, 0.8152, 0.6511], ["O", 0.2055, 0.2332, 0.6981], ["Zr", 0.3459, 0.4364, 0.6809], ["O", 0.6668, 0.8347, 0.6511], ["O", 0.8295, 0.6757, 0.9637], ["Ga", 0.8408, 0.0563, 0.7932], ["O", 0.894, 0.2448, 0.7869], ["Zr", 0.6682, 0.1506, 0.6829], ["O", 0.661, 0.0953, 0.8497], ["Ga", 0.6015, 0.7667, 0.6886], ["O", 0.4712, 0.2957, 0.8032], ["O", 0.2339, 0.7284, 0.7073], ["O", 0.6694, 0.3288, 0.6522], ["Zr", 0.8228, 0.4025, 0.9356], ["Ga", 0.3612, 0.0807, 0.8042], ["O", 0.1727, 0.3308, 0.6484], ["O", 0.8323, 0.8289, 0.9174], ["O", 0.3245, 0.6531, 0.6507], ["Ga", 0.4972, 0.1238, 0.9247], ["O", 0.9144, 0.9838, 0.7013], ["Ga", 0.1732, 0.6685, 0.6686], ["O", 0.3318, 0.6895, 0.9641], ["O", 0.132, 0.8694, 0.9146], ["O", 0.9528, 0.3557, 0.9106], ["O", 0.0067, 0.0104, 0.6499], ["O", 0.46, 0.7389, 0.826], ["Zr", 0.2806, 0.8014, 0.9337], ["O", 0.5184, 0.5128, 0.9647], ["O", 0.2688, 0.5275, 0.8632], ["O", 0.9936, 0.2869, 0.8492], ["Zr", 0.8682, 0.9214, 0.8676], ["O", 0.1895, 0.0729, 0.7996], ["O", 0.4116, 0.3908, 0.8572], ["Zr", 0.7051, 0.4992, 0.6849], ["O", 0.1323, 0.4262, 0.7009], ["O", 0.0018, 0.4934, 0.9637], ["Ga", 0.2587, 0.583, 0.7304], ["O", 0.6312, 0.9379, 0.7079], ["O", 0.1042, 0.0803, 0.8694], ["Ga", 0.157, 0.6074, 0.8524], ["O", 0.4576, 0.0138, 0.7844], ["O", 0.3602, 0.7432, 0.7589], ["O", 0.9887, 0.9946, 0.9622], ["O", 0.1908, 0.3148, 0.8135], ["O", 0.6536, 0.328, 0.9643], ["O", 0.8681, 0.1928, 0.712], ["Zr", 0.1995, 0.9526, 0.8739], ["O", 0.725, 0.6979, 0.6991], ["O", 0.0122, 0.5097, 0.6515], ["O", 0.1968, 0.622, 0.9123]]}, "structure_after_r2scan": {"lattice_angstrom": [[9.228, 5.328, 0.0], [-9.228, 5.328, 0.0], [0.0, 0.0, 44.639]], "sites_fractional": [["Si", 0.0014, 0.4996, 0.6146], ["Si", 0.1628, 0.8306, 0.6137], ["Si", 0.001, 0.0006, 0.6127], ["Si", 0.1689, 0.3322, 0.6121], ["Si", 0.3334, 0.6656, 0.6136], ["Si", 0.3338, 0.1638, 0.6168], ["Si", 0.5025, 0.4999, 0.6131], ["Si", 0.6655, 0.8307, 0.6145], ["Si", 0.5027, 0.0002, 0.6151], ["Si", 0.6668, 0.3307, 0.6146], ["Si", 0.8315, 0.6624, 0.6126], ["Si", 0.834, 0.1656, 0.614], ["C", 0.1666, 0.6661, 0.5995], ["C", 0.3335, 0.9982, 0.6015], ["C", 0.1694, 0.1653, 0.5997], ["C", 0.3352, 0.4999, 0.5995], ["C", 0.5003, 0.833, 0.6004], ["C", 0.4996, 0.3305, 0.6009], ["C", 0.667, 0.6659, 0.5994], ["C", 0.8327, 0.999, 0.6002], ["C", 0.668, 0.166, 0.6002], ["C", 0.8333, 0.4966, 0.6], ["C", 0.9982, 0.8323, 0.5996], ["C", 0.0004, 0.3322, 0.6002], ["Si", 0.1666, 0.6666, 0.5575], ["Si", 0.3335, 0.9998, 0.5583], ["Si", 0.1678, 0.1663, 0.5576], ["Si", 0.3338, 0.5001, 0.5574], ["Si", 0.4999, 0.8335, 0.5579], ["Si", 0.4996, 0.3323, 0.5581], ["Si", 0.6665, 0.6666, 0.5574], ["Si", 0.8328, 0.9998, 0.5577], ["Si", 0.667, 0.1666, 0.5578], ["Si", 0.8332, 0.499, 0.5577], ["Si", 0.9996, 0.8331, 0.5574], ["Si", 0.9996, 0.3331, 0.5577], ["C", 0.1667, 0.5, 0.5435], ["C", 0.3333, 0.8333, 0.5435], ["C", 0.1667, 1.0, 0.5435], ["C", 0.3333, 0.3333, 0.5435], ["C", 0.5, 0.6667, 0.5435], ["C", 0.5, 0.1667, 0.5435], ["C", 0.6667, 0.5, 0.5435], ["C", 0.8333, 0.8333, 0.5435], ["C", 0.6667, 1.0, 0.5435], ["C", 0.8333, 0.3333, 0.5435], ["C", 0.0, 0.6667, 0.5435], ["C", 0.0, 0.1667, 0.5435], ["Si", 0.1667, 0.5, 0.5011], ["Si", 0.3333, 0.8333, 0.5011], ["Si", 0.1667, 1.0, 0.5011], ["Si", 0.3333, 0.3333, 0.5011], ["Si", 0.5, 0.6667, 0.5011], ["Si", 0.5, 0.1667, 0.5011], ["Si", 0.6667, 0.5, 0.5011], ["Si", 0.8333, 0.8333, 0.5011], ["Si", 0.6667, 1.0, 0.5011], ["Si", 0.8333, 0.3333, 0.5011], ["Si", 0.0, 0.6667, 0.5011], ["Si", 0.0, 0.1667, 0.5011], ["C", 0.1667, 0.6667, 0.487], ["C", 0.3333, 0.0, 0.487], ["C", 0.1667, 0.1667, 0.487], ["C", 0.3333, 0.5, 0.487], ["C", 0.5, 0.8333, 0.487], ["C", 0.5, 0.3333, 0.487], ["C", 0.6667, 0.6667, 0.487], ["C", 0.8333, 0.0, 0.487], ["C", 0.6667, 0.1667, 0.487], ["C", 0.8333, 0.5, 0.487], ["C", 0.0, 0.8333, 0.487], ["C", 0.0, 0.3333, 0.487], ["Si", 0.1667, 0.6667, 0.4447], ["Si", 0.3333, 0.0, 0.4447], ["Si", 0.1667, 0.1667, 0.4447], ["Si", 0.3333, 0.5, 0.4447], ["Si", 0.5, 0.8333, 0.4447], ["Si", 0.5, 0.3333, 0.4447], ["Si", 0.6667, 0.6667, 0.4447], ["Si", 0.8333, 0.0, 0.4447], ["Si", 0.6667, 0.1667, 0.4447], ["Si", 0.8333, 0.5, 0.4447], ["Si", 0.0, 0.8333, 0.4447], ["Si", 0.0, 0.3333, 0.4447], ["C", 1.0, 0.5, 0.4307], ["C", 0.1667, 0.8333, 0.4307], ["C", 0.0, 0.0, 0.4307], ["C", 0.1667, 0.3333, 0.4307], ["C", 0.3333, 0.6667, 0.4307], ["C", 0.3333, 0.1667, 0.4307], ["C", 0.5, 0.5, 0.4307], ["C", 0.6667, 0.8333, 0.4307], ["C", 0.5, 1.0, 0.4307], ["C", 0.6667, 0.3333, 0.4307], ["C", 0.8333, 0.6667, 0.4307], ["C", 0.8333, 0.1667, 0.4307], ["Si", 1.0, 0.5, 0.3883], ["Si", 0.1667, 0.8333, 0.3883], ["Si", 0.0, 0.0, 0.3883], ["Si", 0.1667, 0.3333, 0.3883], ["Si", 0.3333, 0.6667, 0.3883], ["Si", 0.3333, 0.1667, 0.3883], ["Si", 0.5, 0.5, 0.3883], ["Si", 0.6667, 0.8333, 0.3883], ["Si", 0.5, 1.0, 0.3883], ["Si", 0.6667, 0.3333, 0.3883], ["Si", 0.8333, 0.6667, 0.3883], ["Si", 0.8333, 0.1667, 0.3883], ["C", 0.1667, 0.6667, 0.3742], ["C", 0.3333, 0.0, 0.3742], ["C", 0.1667, 0.1667, 0.3742], ["C", 0.3333, 0.5, 0.3742], ["C", 0.5, 0.8333, 0.3742], ["C", 0.5, 0.3333, 0.3742], ["C", 0.6667, 0.6667, 0.3742], ["C", 0.8333, 0.0, 0.3742], ["C", 0.6667, 0.1667, 0.3742], ["C", 0.8333, 0.5, 0.3742], ["C", 0.0, 0.8333, 0.3742], ["C", 0.0, 0.3333, 0.3742], ["H", 0.1667, 0.6667, 0.3502], ["H", 0.3333, 0.0, 0.3502], ["H", 0.1667, 0.1667, 0.3502], ["H", 0.3333, 0.5, 0.3502], ["H", 0.5, 0.8333, 0.3502], ["H", 0.5, 0.3333, 0.3502], ["H", 0.6667, 0.6667, 0.3502], ["H", 0.8333, 0.0, 0.3502], ["H", 0.6667, 0.1667, 0.3502], ["H", 0.8333, 0.5, 0.3502], ["H", 0.0, 0.8333, 0.3502], ["H", 0.0, 0.3333, 0.3502], ["Si", 0.0009, 0.5001, 0.0007], ["Si", 0.1623, 0.8307, 0.0022], ["Si", 0.9993, 0.0012, 0.9996], ["Si", 0.1695, 0.3394, 0.9985], ["Si", 0.3341, 0.6699, 0.0006], ["Si", 0.3319, 0.1699, 0.0001], ["Si", 0.502, 0.5019, 0.0014], ["Si", 0.6668, 0.8347, 0.999], ["Si", 0.4953, 0.0013, 0.9975], ["Si", 0.6628, 0.3319, 0.0004], ["Si", 0.8316, 0.6667, 0.0011], ["Si", 0.833, 0.1641, 0.9985], ["C", 0.1661, 0.6661, 0.0152], ["C", 0.3313, 0.0009, 0.0135], ["C", 0.1645, 0.169, 0.0131], ["C", 0.3348, 0.5027, 0.014], ["C", 0.502, 0.838, 0.0129], ["C", 0.4992, 0.334, 0.0149], ["C", 0.6667, 0.6694, 0.0143], ["C", 0.8328, 0.9996, 0.0134], ["C", 0.6651, 0.165, 0.0126], ["C", 0.8322, 0.4999, 0.0139], ["C", 0.9977, 0.8346, 0.0146], ["C", 0.9995, 0.332, 0.0132], ["Si", 0.1665, 0.6661, 0.0568], ["Si", 0.3336, 0.0004, 0.0561], ["Si", 0.1659, 0.1672, 0.0559], ["Si", 0.3332, 0.5002, 0.0563], ["Si", 0.5009, 0.8348, 0.0558], ["Si", 0.4998, 0.3333, 0.0567], ["Si", 0.6666, 0.6675, 0.0566], ["Si", 0.8331, 0.9999, 0.056], ["Si", 0.6661, 0.1656, 0.0557], ["Si", 0.833, 0.4998, 0.0564], ["Si", 0.9994, 0.8338, 0.0567], ["Si", 1.0, 0.3326, 0.0559], ["C", 0.1667, 0.5, 0.0704], ["C", 0.3333, 0.8333, 0.0704], ["C", 0.1667, 1.0, 0.0704], ["C", 0.3333, 0.3333, 0.0704], ["C", 0.5, 0.6667, 0.0704], ["C", 0.5, 0.1667, 0.0704], ["C", 0.6667, 0.5, 0.0704], ["C", 0.8333, 0.8333, 0.0704], ["C", 0.6667, 1.0, 0.0704], ["C", 0.8333, 0.3333, 0.0704], ["C", 0.0, 0.6667, 0.0704], ["C", 0.0, 0.1667, 0.0704], ["Si", 0.1667, 0.5, 0.1128], ["Si", 0.3333, 0.8333, 0.1128], ["Si", 0.1667, 1.0, 0.1128], ["Si", 0.3333, 0.3333, 0.1128], ["Si", 0.5, 0.6667, 0.1128], ["Si", 0.5, 0.1667, 0.1128], ["Si", 0.6667, 0.5, 0.1128], ["Si", 0.8333, 0.8333, 0.1128], ["Si", 0.6667, 1.0, 0.1128], ["Si", 0.8333, 0.3333, 0.1128], ["Si", 0.0, 0.6667, 0.1128], ["Si", 0.0, 0.1667, 0.1128], ["C", 0.1667, 0.6667, 0.1269], ["C", 0.3333, 0.0, 0.1269], ["C", 0.1667, 0.1667, 0.1269], ["C", 0.3333, 0.5, 0.1269], ["C", 0.5, 0.8333, 0.1269], ["C", 0.5, 0.3333, 0.1269], ["C", 0.6667, 0.6667, 0.1269], ["C", 0.8333, 0.0, 0.1269], ["C", 0.6667, 0.1667, 0.1269], ["C", 0.8333, 0.5, 0.1269], ["C", 0.0, 0.8333, 0.1269], ["C", 0.0, 0.3333, 0.1269], ["Si", 0.1667, 0.6667, 0.1692], ["Si", 0.3333, 0.0, 0.1692], ["Si", 0.1667, 0.1667, 0.1692], ["Si", 0.3333, 0.5, 0.1692], ["Si", 0.5, 0.8333, 0.1692], ["Si", 0.5, 0.3333, 0.1692], ["Si", 0.6667, 0.6667, 0.1692], ["Si", 0.8333, 0.0, 0.1692], ["Si", 0.6667, 0.1667, 0.1692], ["Si", 0.8333, 0.5, 0.1692], ["Si", 0.0, 0.8333, 0.1692], ["Si", 0.0, 0.3333, 0.1692], ["C", 1.0, 0.5, 0.1832], ["C", 0.1667, 0.8333, 0.1832], ["C", 0.0, 0.0, 0.1832], ["C", 0.1667, 0.3333, 0.1832], ["C", 0.3333, 0.6667, 0.1832], ["C", 0.3333, 0.1667, 0.1832], ["C", 0.5, 0.5, 0.1832], ["C", 0.6667, 0.8333, 0.1832], ["C", 0.5, 1.0, 0.1832], ["C", 0.6667, 0.3333, 0.1832], ["C", 0.8333, 0.6667, 0.1832], ["C", 0.8333, 0.1667, 0.1832], ["Si", 1.0, 0.5, 0.2256], ["Si", 0.1667, 0.8333, 0.2256], ["Si", 0.0, 0.0, 0.2256], ["Si", 0.1667, 0.3333, 0.2256], ["Si", 0.3333, 0.6667, 0.2256], ["Si", 0.3333, 0.1667, 0.2256], ["Si", 0.5, 0.5, 0.2256], ["Si", 0.6667, 0.8333, 0.2256], ["Si", 0.5, 1.0, 0.2256], ["Si", 0.6667, 0.3333, 0.2256], ["Si", 0.8333, 0.6667, 0.2256], ["Si", 0.8333, 0.1667, 0.2256], ["C", 0.1667, 0.6667, 0.2397], ["C", 0.3333, 0.0, 0.2397], ["C", 0.1667, 0.1667, 0.2397], ["C", 0.3333, 0.5, 0.2397], ["C", 0.5, 0.8333, 0.2397], ["C", 0.5, 0.3333, 0.2397], ["C", 0.6667, 0.6667, 0.2397], ["C", 0.8333, 0.0, 0.2397], ["C", 0.6667, 0.1667, 0.2397], ["C", 0.8333, 0.5, 0.2397], ["C", 0.0, 0.8333, 0.2397], ["C", 0.0, 0.3333, 0.2397], ["H", 0.1667, 0.6667, 0.2637], ["H", 0.3333, 0.0, 0.2637], ["H", 0.1667, 0.1667, 0.2637], ["H", 0.3333, 0.5, 0.2637], ["H", 0.5, 0.8333, 0.2637], ["H", 0.5, 0.3333, 0.2637], ["H", 0.6667, 0.6667, 0.2637], ["H", 0.8333, 0.0, 0.2637], ["H", 0.6667, 0.1667, 0.2637], ["H", 0.8333, 0.5, 0.2637], ["H", 0.0, 0.8333, 0.2637], ["H", 0.0, 0.3333, 0.2637], ["O", 0.4013, 0.0679, 0.8484], ["Zr", 0.8407, 0.5744, 0.8686], ["O", 0.8393, 0.1673, 0.652], ["O", 0.5355, 0.5476, 0.9103], ["Zr", 0.4967, 0.9267, 0.7463], ["O", 0.1433, 0.9318, 0.7039], ["O", 0.336, 0.1866, 0.9641], ["O", 0.423, 0.6086, 0.7042], ["O", 0.1715, 0.544, 0.809], ["O", 0.7025, 0.3557, 0.8587], ["O", 0.0934, 0.8099, 0.763], ["Zr", 0.4906, 0.8966, 0.8568], ["O", 0.0583, 0.5274, 0.7446], ["O", 0.9916, 0.7911, 0.8612], ["Zr", 0.1942, 0.2809, 0.8608], ["Zr", 0.3378, 0.2901, 0.7838], ["O", 0.6915, 0.2026, 0.9109], ["O", 0.2831, 0.1514, 0.7478], ["O", 0.5075, 0.5035, 0.6501], ["Ga", 0.3633, 0.6282, 0.7943], ["O", 0.7686, 0.3497, 0.7043], ["O", 0.6786, 0.8344, 0.961], ["O", 0.4923, 0.0739, 0.7144], ["Ga", 0.9901, 0.8268, 0.9417], ["O", 0.9511, 0.0095, 0.763], ["O", 0.3349, 0.1602, 0.6537], ["Ga", 0.8195, 0.0009, 0.7326], ["Ga", 0.5155, 0.2732, 0.8485], ["O", 0.2565, 0.7898, 0.8517], ["O", 0.8335, 0.1529, 0.9615], ["Zr", 0.0139, 0.1737, 0.6793], ["O", 0.8424, 0.9572, 0.8286], ["Ga", 0.9475, 0.3833, 0.7185], ["Zr", 0.5036, 0.6043, 0.8671], ["O", 0.4934, 0.3639, 0.6997], ["Ga", 0.1441, 0.4291, 0.9271], ["O", 0.9298, 0.6401, 0.702], ["O", 0.9753, 0.5015, 0.8575], ["O", 0.5238, 0.0183, 0.6517], ["Ga", 0.0729, 0.7062, 0.7309], ["O", 0.142, 0.8145, 0.9658], ["Zr", 0.3851, 0.3405, 0.9327], ["O", 0.6889, 0.9624, 0.7643], ["Zr", 0.3248, 0.1202, 0.7002], ["O", 0.5653, 0.8016, 0.8832], ["O", 0.2239, 0.3265, 0.9068], ["Zr", 0.951, 0.8248, 0.6809], ["O", 0.8519, 0.0542, 0.8967], ["O", 0.8275, 0.6539, 0.6493], ["O", 0.4293, 0.213, 0.9078], ["Ga", 0.6694, 0.6688, 0.9394], ["O", 0.832, 0.541, 0.9116], ["O", 0.1902, 0.3574, 0.9617], ["O", 0.3995, 0.4934, 0.7772], ["Zr", 0.8249, 0.2413, 0.8726], ["Ga", 0.0534, 0.346, 0.8085], ["Ga", 0.1119, 0.9849, 0.7647], ["O", 0.7148, 0.6689, 0.8577], ["O", 0.4037, 0.9366, 0.9005], ["Ga", 0.8364, 0.0049, 0.9373], ["O", 0.4718, 0.9936, 0.9599], ["O", 0.14, 0.8145, 0.6505], ["O", 0.2025, 0.2208, 0.6987], ["Zr", 0.347, 0.4214, 0.6812], ["O", 0.6679, 0.8321, 0.6506], ["O", 0.8297, 0.6732, 0.9637], ["Ga", 0.8422, 0.0398, 0.7936], ["O", 0.9005, 0.2298, 0.787], ["Zr", 0.6658, 0.1383, 0.683], ["O", 0.6701, 0.0781, 0.8495], ["Ga", 0.5993, 0.7574, 0.6874], ["O", 0.4895, 0.2653, 0.8056], ["O", 0.2316, 0.7295, 0.7059], ["O", 0.6697, 0.3268, 0.6518], ["Zr", 0.8298, 0.3851, 0.9361], ["Ga", 0.3725, 0.0554, 0.8063], ["O", 0.173, 0.3264, 0.6489], ["O", 0.8359, 0.8177, 0.9169], ["O", 0.3248, 0.6594, 0.6503], ["Ga", 0.5065, 0.1086, 0.9245], ["O", 0.9136, 0.975, 0.7012], ["Ga", 0.171, 0.6699, 0.6669], ["O", 0.3336, 0.6834, 0.9647], ["O", 0.1319, 0.8536, 0.914], ["O", 0.9633, 0.344, 0.9104], ["O", 0.0046, 0.0058, 0.6497], ["O", 0.4732, 0.7317, 0.8274], ["Zr", 0.2798, 0.7883, 0.9344], ["O", 0.5183, 0.509, 0.9646], ["O", 0.2781, 0.5104, 0.8625], ["O", 0.0036, 0.2713, 0.8492], ["Zr", 0.8705, 0.9036, 0.8679], ["O", 0.2023, 0.0506, 0.8021], ["O", 0.4206, 0.3735, 0.8559], ["Zr", 0.7065, 0.4908, 0.6843], ["O", 0.1321, 0.4167, 0.7015], ["O", 0.0008, 0.4939, 0.9641], ["Ga", 0.2535, 0.5854, 0.7256], ["O", 0.6322, 0.9282, 0.7074], ["O", 0.1093, 0.0632, 0.8699], ["Ga", 0.1684, 0.5914, 0.8503], ["O", 0.4541, 0.9777, 0.7848], ["O", 0.3645, 0.714, 0.7571], ["O", 0.9894, 0.9891, 0.9617], ["O", 0.1917, 0.2863, 0.8127], ["O", 0.6576, 0.326, 0.9637], ["O", 0.869, 0.1822, 0.7125], ["Zr", 0.1994, 0.9306, 0.873], ["O", 0.7219, 0.6888, 0.6981], ["O", 0.0119, 0.5079, 0.6512], ["O", 0.2079, 0.6115, 0.9119]]}, "definitions": "The barrier for holes is the channel's valence edge less the insulator's, and that for electrons is the insulator's conduction edge less the channel's. By our own rule, the glass's valence edge passes over one filled level for every 20 anions, which in oxides usually puts it 0.2 to 0.7 eV under the highest, and with nitrogen can put it further. Its conduction edge passes over up to as many empty levels that are spread over fewer than ten atoms.", "run_times": ["r²SCAN and HSE06 on the channel's crystal (8 atoms): 8 s on 16 vCPUs (Intel Xeon).", "melt, quench and vibrations of the glass with PET-MAD, 6 runs (110 atoms): 1,661 to 1,994 s each on 4 vCPUs (AMD EPYC).", "r²SCAN relaxation of the glass in the DFT code, 6 runs (110 atoms): 145 to 671 s each on 16 vCPUs (AMD EPYC, Intel Xeon).", "levels of the glass in the DFT code, once with HSE06 and twice with dielectric-dependent PBE0, 6 runs (110 atoms): 253 to 833 s each on 16 vCPUs (AMD EPYC, Intel Xeon).", "melt and quench of the insulator on the channel with PET-MAD, 10 runs (279 atoms): 617 to 3,251 s each on 16 vCPUs (AMD EPYC, Intel Xeon).", "r²SCAN relaxation of the stack in the DFT code, 10 runs (375 atoms): 192 to 665 s each on 16 vCPUs (AMD EPYC, Intel Xeon)."]}